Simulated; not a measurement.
{"series": "The hop of an interstitial Al in crystals with a gap, at the charge +3", "what_changes": "the host", "about": "These values are gathered from the members' own records, and the series may have further members that aren't given here. A pair of members is compared in the methods that have both. The methods disagree on it if two put it in opposite orders, each by more than any stated margin, and it's otherwise too close to tell if one is within that margin. Signs are counted likewise. A percentage is null where the mean size is within the margin. Agreement between methods doesn't show that they're right.", "quantities": [{"quantity": "the migration volume, in Å³", "methods_and_checks": ["Plane-wave PAW DFT, from supercells' stresses, with each method on its own lattice. This kind missed its check against measurements. The main methods missed five measured migration volumes, all small, by 93% of their mean size on average. Only one was in a host with a gap, germanium, where r²SCAN has the right sign but over twice the size. No saddle's anisotropy was checked. A migration volume can depend on the supercell's size, mostly in oxides and Ge. In r²SCAN a larger supercell changed 13 of 77 migration volumes by over 10% and 0.5 Å³, with a median of 19% among those. Ten of them were among the 32 in oxides, and two among the five in Ge."], "members": [{"member": "3C-SiC", "HSE06": 1.5}, {"member": "4H-SiC", "r²SCAN": 1.4, "HSE06": 1.4, "PBEsol": 1.4}, {"member": "In0.5Ga0.5As ordered in (001) planes", "r²SCAN": -6.9, "HSE06": -7.4, "PBEsol": -7.2}, {"member": "anatase TiO2"}, {"member": "bixbyite In2O3"}, {"member": "bixbyite Sc2O3"}, {"member": "bixbyite Y2O3"}, {"member": "diamond", "HSE06": 1.5, "PBEsol": 1.5}, {"member": "monoclinic HfO2", "r²SCAN": 0.0}, {"member": "monoclinic ZrO2"}, {"member": "orthorhombic Si2N2O"}, {"member": "polar Hf0.5Zr0.5O2 with its cations ordered"}, {"member": "quartz-type GeO2"}, {"member": "rock-salt MgO"}, {"member": "rutile GeO2"}, {"member": "wurtzite GaN", "r²SCAN": 6.4, "HSE06": 6.7, "PBEsol": 6.2}, {"member": "zinc-blende BAs", "HSE06": 4.2, "PBEsol": 4.0}, {"member": "zinc-blende BN", "note": "In its lowest form the added Al has taken a site of B, and the atom between the sites is the B that it ousted.", "r²SCAN": 1.4, "HSE06": 1.5, "PBEsol": 1.4}, {"member": "zinc-blende GaAs", "r²SCAN": 0.4}, {"member": "zinc-blende GaP", "HSE06": 0.0, "PBEsol": 1.3}, {"member": "zinc-blende InP", "r²SCAN": -6.3, "HSE06": -7.0, "PBEsol": -7.4}, {"member": "zircon-type HfSiO4"}, {"member": "zircon-type ZrSiO4"}, {"member": "α-quartz"}, {"member": "β-Ga2O3"}, {"member": "β-Si3N4", "r²SCAN": 0.8, "HSE06": 0.8}]}]}